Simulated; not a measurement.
{"formula": "Li3TcO4", "space_group": "Pmmn", "property": "electric field gradients and quadrupole couplings", "method": {"name": "r²SCAN", "program": "dft", "known_error": "In our tests on 74 crystals, none a known magnet or with a U, 83 quadrupole couplings lay typically 10% from the measured ones, but small ones can be far off, and in four salts with nearly degenerate d orbitals Fe's Mössbauer splittings were mostly 1.6 to 3 times too large."}, "notes": ["The gradients are for atoms at rest. Vzz is the tensor's principal value of largest size. A coupling is the size of eQVzz/h, for the isotope's tabulated quadrupole moment Q (Stone, IAEA, INDC(NDS)-0833, 2021). A site's number counts its element's sites in the structure's order.", "The gradients are those of the magnetic state, whose order, uneven filling of the orbitals or slight distortion can give a site a gradient or an asymmetry that the structure's symmetry forbids. Where it makes a site's atoms differ, the largest is given. An NQR line leaves out the hyperfine field of that order, which would split it.", "The remaining notes are on the crystal's structure and ground state.", "r²SCAN can choose the wrong magnetic order, or give one to a crystal that really has none."], "caution": "Some of these results are doubtful; see the notes after them.", "values": {"sites": {"Li1": {"Vzz_1e21_V_per_m2": -0.1, "asymmetry": 0.95, "Vzz_axis": "along a (towards a neighbouring O)", "isotope": "7Li", "quadrupole_coupling_size_MHz": 0.096, "highest_NQR_line_MHz": 0.055}, "Li2": {"Vzz_1e21_V_per_m2": -0.086, "asymmetry": 0.55, "Vzz_axis": "along a (towards a neighbouring O)", "isotope": "7Li", "quadrupole_coupling_size_MHz": 0.084, "highest_NQR_line_MHz": 0.044}, "Tc": {"Vzz_1e21_V_per_m2": -12.3, "asymmetry": 0.12, "isotope": "99Tc", "quadrupole_coupling_size_MHz": 38.5, "highest_NQR_line_MHz": 6.41}, "O1": {"Vzz_1e21_V_per_m2": 8.39, "asymmetry": 0.01, "isotope": "17O", "quadrupole_coupling_size_MHz": 5.19, "highest_NQR_line_MHz": 1.56}, "O2": {"Vzz_1e21_V_per_m2": 7.14, "asymmetry": 0.93, "isotope": "17O", "quadrupole_coupling_size_MHz": 4.42, "highest_NQR_line_MHz": 1.18}, "O3": {"Vzz_1e21_V_per_m2": -7.25, "asymmetry": 0.96, "isotope": "17O", "quadrupole_coupling_size_MHz": 4.49, "highest_NQR_line_MHz": 1.19}}}, "structure": {"origin_choice": 2, "cell": {"a": 4.029, "b": 6.856, "c": 5.866}, "sites": [["Li", "2a", 0.25, 0.25, 0.1784], ["Li", "4e", 0.25, 0.5078, 0.6643], ["Tc", "2b", 0.25, 0.75, 0.165], ["O", "2a", 0.25, 0.25, 0.8342], ["O", "2b", 0.25, 0.75, 0.8526], ["O", "4e", 0.25, 0.5205, 0.3232]], "relaxed_in": "r²SCAN", "starting_structure": "a calculated one from the Open Quantum Materials Database"}, "ground_state": {"method": "r²SCAN", "program": "dft", "energy_above_hull_meV_per_atom": 0, "magnetic_order": "antiferromagnetic"}, "notes_on_the_results": {"notes": ["Where the asymmetry is near 1, Vzz's sign and axis say little.", "The remaining notes are on the crystal's structure and ground state.", "Without a U, the gap in r²SCAN of a compound with moments on an open d shell can be several times too narrow."]}, "run_times": {"this_property": ["r²SCAN single point with electric field gradients (32 atoms, 120 k-points, spin-polarised): 13 s on 16 vCPUs (AMD EPYC)."]}}